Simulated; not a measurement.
{"property": "capture of carriers at a defect's level", "host": "silicon", "formula": "Si", "space_group": "Fd-3m", "defect": "Te on a site of Si", "symbol": "Te_Si", "level": "(+1/0)", "series": ["Capture at the levels of Te_Si in silicon", "Capture at the (+1/0) level of Te_Si in silicon, alone and with a neighbouring defect", "Capture at the (+1/0) level of defects on a site of Si in silicon", "Capture at the (+1/0) level of Te on a group-IV site, in several hosts"], "method": "Every value is calculated by DFT, and not measured, in our plane-wave PAW DFT code. Each is under its method's name: the screened hybrid HSE06; DD-r²SCAN, which is r²SCAN with a share of 1/ε∞ = 0.089 of unscreened exact exchange; the middle-range hybrid HISS; or plain r²SCAN, whose gap is too narrow. The cell has 216 sites, on r²SCAN's lattice, with a shifted 2×2×2 k-mesh and smooth cutoffs centred on 300 eV (HSE06, DD-r²SCAN, HISS and r²SCAN). Each charge's start came from a search of many sites, shapes and spins in r²SCAN and HSE06, on an earlier build. HSE06 relaxed those starts. To find two states that a downhill path joins, one charge's structure is then given the other charge and relaxed. Each method relaxed both states at those spins, and followed each along the line through the minima, with closed shells kept unpolarised. Lower electronic states were searched for at both minima's structures, and not at the other points. The points take a looser SCF tolerance than the default, which moved a test's energy by under 0.2 meV. Where the carrier leaves its orbital on the defect, the difference of the two curves is extended as a straight line. Levels have Kumagai and Oba's correction (Phys. Rev. B 89, 195205), and count from that method's own band edges. Cross-sections follow Alkauskas, Yan and Van de Walle (Phys. Rev. B 90, 075202), on each method's anharmonic curves. All take HSE06's electron–phonon coupling with the bands within 26 meV of the edge, uncorrected for the cell's charge, and a point charge's Sommerfeld factor at HSE06's harmonic mean mass. That analysis is by our own code. There is no spin–orbit coupling, dispersion term, vibrational entropy or narrowing of the gap by vibrations.", "lab_check": {"result": "This kind missed most of the marks that were set before it was compared with measurements. Only its levels passed. The figures are HSE06's, mostly for Si, Ge and GaN, and no gate oxide or silicon nitride was checked.", "levels": "Passed in HSE06 and DD-r²SCAN, and missed in the other two. 55 of 57 were found, and missed by 0.13 eV on average (10% of the gap), and by up to 0.67. DD-r²SCAN's missed by 0.13, HISS's by 0.18 and r²SCAN's by 0.28. Differences within a host missed by 0.14 eV, which is 90% of their mean size, though those over 0.2 eV had the right sign in 93% of pairs. The only three in oxides (Ga₂O₃ and ZnO) were all about 0.4 eV too shallow (34 to 71% of their depth). HSE06's gaps of GaN and AlN are 8% too narrow, and the other hybrids' 5 to 16% too wide. Oxides' gaps may be further off.", "relaxation_energies": "Missed. 20 were too large by 0.17 eV on average (53% of the measured mean), as an offset and not a factor, and the other hybrids' were larger still. In GaN about 0.07 eV of that comes from how the measured ones are defined. Changes within a host were good to 28%, and those over 0.1 eV had the right sign in 96% of pairs. Ten phonon energies were 37% too low, largely as they leave out the ions beyond the cell.", "light": "Missed. All 16 energies were too low, by 0.45 eV on average (17%; DD-r²SCAN's missed by 12% and HISS's by 11%) and by up to 1.3 in ZnO, though changes over 0.2 eV within a host all had the right sign. Ten widths in GaN were within 11% on average, but their order was unreliable.", "cross_sections": "Missed badly. 30 of 44 got a value. The 16 that release under three times their relaxation energy were off by a median factor of 10, and by up to 10⁵. The other 14 were off by a median factor of about 6,000, and by up to 10¹⁰ or more, nearly all too low, as were all 7 at attractive centres.", "barriers": "Missed. The cross-sections' own had a value for only 11, which missed by 0.02 eV on average, or as much as their size. Of the 16 classical barriers on the curves, 8 were under 0.1 eV, and the rest were 0.12 to 2.3 eV. So a high barrier or a small cross-section here doesn't show that the real capture is slow."}, "known_error": "A random sample, of 69 levels of 25 defects, was repeated in HSE06 in a cell about twice as large, at one k-point. In gaps over 2 eV the levels moved by 0.3% of the gap on average, the relaxation energies by 1.5% of their mean and the barriers by 5% of theirs. In narrower gaps those were 1.3%, 7% and 27%, the last mostly in a few cases. Cross-sections typically moved under twofold, but at worst by over 10⁵ (in Ge). By the later, fuller set of those repeats, about one in nine distances between the minima, and one in seven Huang–Rhys factors, moved by 10% or more. Searching 26 crossings in all coordinates changed their barriers by about 20% of their mean, and lowered 5 by over 0.1 eV. In a small cell, VASP's HSE06 repeated 172 sums of the two relaxation energies to 0.3% of their mean in the wider gaps, and to 0.5% in the narrower. In one more it ended in another electronic state, and was 55% higher. A barrier that rests on an extended curve is rough. Searching 61 defects again, with three times the random moves, found a lower state at 7 of their 183 stable charges (4%).", "definitions": "Q is the mass-weighted distance along the straight line from the higher charge's minimum (x = 0) to the lower's (x = 1). A charge's relaxation energy is its energy at the other's structure above its own minimum. Its phonon energy is from the cell's curvature along Q about that minimum, and its Huang–Rhys factor counts the phonons in its relaxation. A barrier on the curves is the least classical energy at which the two states meet, with the carrier at its band's edge. Tunnelling or a crossing off the line can make a real activation energy far lower, and a repulsive centre's field adds to it. Marcus's is (released − λ)²/4λ, for the mean relaxation energy λ, where the two are within twofold. A capture is inverted if it releases more than the final charge's relaxation energy. Light's energies are vertical ones, between the level and that band's edge. They're given where they lie in the gap and both charges keep the carrier on the defect, and don't show that it glows. A width is at half height, for a Gaussian. It takes one vibration along the line for all those in the cell, and so is narrower than they would give wherever soft and stiff ones both take part. A cross-section is for direct capture by many phonons alone, into one final structure, and is the coefficient over √(3kT/m), with the density-of-states mass. It leaves out capture through excited or hydrogen-like states, other vibrations, Auger capture and light, so a real one can be far larger. The carrier is taken to be in its band, though many oxides trap holes by themselves. A host's atom between the sites, with an empty site beside it, has sometimes just swung aside by about 1 Å, with its bonds whole. A small v is a vacancy.", "band_gap_eV": {"HSE06": 1.14, "DD-r²SCAN": 1.15, "HISS": 1.42, "r²SCAN": 0.77}, "level_above_valence_band_eV": {"HSE06": 1.01, "DD-r²SCAN": 0.97, "HISS": 1.3, "r²SCAN": 0.67}, "distance_between_the_minima_u½Å": {"HSE06": 0.31, "DD-r²SCAN": 0.31, "HISS": 0.29, "r²SCAN": 0.28}, "longest_move_of_an_atom_Å": {"HSE06": 0.02, "DD-r²SCAN": 0.02, "HISS": 0.02, "r²SCAN": 0.02}, "states": [{"charge": 1, "net_spin_μB": 1, "structure_in_HSE06": "One Te lies on a 4-fold site of Si, with 4 Si at 2.65 Å.", "relaxation_energy_eV": {"HSE06": 0.02, "DD-r²SCAN": 0.02, "HISS": 0.01, "r²SCAN": 0.01}, "phonon_energy_meV": {"HSE06": 37, "DD-r²SCAN": 37, "HISS": 38, "r²SCAN": 36}, "Huang_Rhys_factor": {"HSE06": 0.42, "DD-r²SCAN": 0.43, "HISS": 0.38, "r²SCAN": 0.34}}, {"charge": 0, "net_spin_μB": 0, "structure_in_HSE06": "One Te lies on a 4-fold site of Si, with 4 Si at 2.67 Å.", "relaxation_energy_eV": {"HSE06": 0.01, "DD-r²SCAN": 0.01, "HISS": 0.01, "r²SCAN": 0.01}, "phonon_energy_meV": {"HSE06": 35, "DD-r²SCAN": 36, "HISS": 36, "r²SCAN": 35}, "Huang_Rhys_factor": {"HSE06": 0.41, "DD-r²SCAN": 0.42, "HISS": 0.37, "r²SCAN": 0.33}}], "electron_capture": {"reaction": "Te_Si(+1) + e⁻ → Te_Si(0)", "centre": "attractive", "energy_released_eV": {"HSE06": 0.13, "DD-r²SCAN": 0.18, "HISS": 0.12, "r²SCAN": 0.11}, "barrier_rests_on_an_extended_curve_in": "HSE06, DD-r²SCAN and HISS", "barrier_on_the_curves_eV": {"HSE06": 0.37, "DD-r²SCAN": 0.73, "HISS": 0.34, "r²SCAN": 0.31}, "Marcus's_barrier_eV": {"HSE06": 0.22, "DD-r²SCAN": 0.43, "HISS": 0.21, "r²SCAN": 0.19}, "emitted_light_eV": {"HSE06": 0.12, "DD-r²SCAN": 0.16, "HISS": 0.11, "r²SCAN": 0.1}, "its_width_at_0_K_eV": {"HSE06": 0.05, "DD-r²SCAN": 0.05, "HISS": 0.05, "r²SCAN": 0.05}, "absorbed_light_that_frees_the_carrier_eV": {"HSE06": 0.15, "DD-r²SCAN": 0.19, "HISS": 0.14, "r²SCAN": 0.12}, "doubts_on_the_cross_section": "In HSE06 the capture releases over three times its relaxation energy, where one vibration gives far too little, and other routes usually take over. An attractive centre often captures much faster through its hydrogen-like states.", "direct_multiphonon_cross_section_at_300_K_cm²": {"HSE06": 4.5e-15, "DD-r²SCAN": 4.9e-16, "HISS": 6e-15, "r²SCAN": 8.4e-15}, "its_range_among_the_hybrids_in_decades": 1.1, "in_HSE06": {"coupling_eV_per_u½Å": 0.044, "coupling_taken_at": "Te_Si(+1)", "Sommerfeld_factor_at_300_K": 7.4, "coefficient_at_300_K_cm³_per_s": 9.2e-08, "cross_section_cm²": {"150 K": 5.5e-15, "450 K": 4.7e-15}, "its_activation_energy_near_300_K_eV": 0.0}}, "hole_capture": {"reaction": "Te_Si(0) + h⁺ → Te_Si(+1)", "centre": "neutral", "energy_released_eV": {"HSE06": 1.01, "DD-r²SCAN": 0.97, "HISS": 1.3, "r²SCAN": 0.67}, "barrier_on_the_curves_eV": {"HSE06": "over 2.5", "DD-r²SCAN": "over 2.5", "HISS": "over 2.5", "r²SCAN": "over 2.5"}, "Marcus's_barrier_eV": {"HSE06": "over 2.5", "DD-r²SCAN": "over 2.5", "HISS": "over 2.5", "r²SCAN": "over 2.5"}, "emitted_light_eV": {"HSE06": 0.99, "DD-r²SCAN": 0.95, "HISS": 1.28, "r²SCAN": 0.65}, "its_width_at_0_K_eV": {"HSE06": 0.06, "DD-r²SCAN": 0.06, "HISS": 0.06, "r²SCAN": 0.05}, "absorbed_light_that_frees_the_carrier_eV": {"HSE06": 1.02, "DD-r²SCAN": 0.98, "HISS": 1.31, "r²SCAN": 0.68}, "doubts_on_the_cross_section": "In HSE06 the capture releases over three times its relaxation energy, where one vibration gives far too little, and other routes usually take over. The coupling along the line is very weak, as it is where symmetry forbids it, so other vibrations, or a band just past the edge, may carry the capture.", "direct_multiphonon_cross_section_at_300_K_cm²": {"HSE06": "under 1e-24", "DD-r²SCAN": "under 1e-24", "HISS": "under 1e-24", "r²SCAN": "under 1e-24"}, "in_HSE06": {"coupling_eV_per_u½Å": 0.0006, "coupling_taken_at": "Te_Si(+1)", "Sommerfeld_factor_at_300_K": 1.0}}, "agreement_between_methods": {"the_level_lies": {"in the gap's upper half": "HSE06, DD-r²SCAN, HISS and r²SCAN"}, "the_lower_barrier_on_the_curves_is": {"the electron's": "HSE06, DD-r²SCAN, HISS and r²SCAN"}, "the_electron's_capture_is": {"inverted": "HSE06, DD-r²SCAN, HISS and r²SCAN"}, "the_hole's_capture_is": {"inverted": "HSE06, DD-r²SCAN, HISS and r²SCAN"}, "range_of_λ_among_the_hybrids_as_percent_of_its_mean": 10}, "atoms_in_HSE06": {"orbital_that_takes_the_carrier": "By Löwdin's projections at x = 0.5 and one k-point, which can make like atoms differ, it has 9% on Si4 (mostly p), 9% on Si3 (mostly p), 9% on Si1 (mostly p), 7% on Te1 (mostly s) and 6% on Si2 (mostly p), and 17% on the half of the atoms that is furthest from the defect.", "bonds_and_near_distances_that_change_most_Å_from_+1_to_0": ["Si1–Te1 2.648 → 2.669", "Si4–Te1 2.649 → 2.670", "Si3–Te1 2.649 → 2.669", "Si2–Te1 2.648 → 2.668", "Si4–Si6 2.336 → 2.328", "Si5–Si3 2.336 → 2.328"], "columns": "atom | place at x = 0, in Å from the defect's middle | move to x = 1, in Å | moments at x = 0 and 1, in μB", "nearest_atoms": ["Te1 | 0.00 0.00 0.00 | 0.00 0.00 0.00 | 0.04 0.00", "Si1 | -1.53 -1.53 1.53 | -0.01 -0.01 0.01 | 0.07 0.00", "Si2 | -1.53 1.53 -1.53 | -0.01 0.01 -0.01 | 0.07 0.00", "Si3 | 1.53 -1.53 -1.53 | 0.01 -0.01 -0.01 | 0.07 0.00", "Si4 | 1.53 1.53 1.53 | 0.01 0.01 0.01 | 0.07 0.00", "Si5 | -0.03 -2.76 -2.76 | 0.00 0.00 0.00 | 0.01 0.00", "Si6 | -0.03 2.76 2.76 | 0.00 0.00 0.00 | 0.01 0.00"]}, "curves_in_HSE06": {"columns": "x | Q in u½Å | the cell's energy in eV above its own minimum, of Te_Si(+1) | of Te_Si(0). Brackets mark a point that the curve leaves out, as one charge's electrons are changing their state there or before it, and a dash one that wasn't obtained.", "points": ["-12.50 | -3.90 | 2.643 | –", "-9.19 | -2.87 | 1.404 | (1.581)", "-6.07 | -1.90 | 0.605 | (0.754)", "-2.97 | -0.93 | 0.143 | 0.234", "0.00 | 0.00 | 0.000 | 0.015", "0.50 | 0.16 | 0.004 | 0.004", "1.00 | 0.31 | 0.016 | 0.000", "4.08 | 1.27 | 0.257 | 0.137", "7.47 | 2.33 | 0.837 | 0.592", "11.04 | 3.44 | 1.774 | 1.388", "14.91 | 4.65 | 3.126 | 2.583"]}, "repeats": {"HSE06_in_64_sites_at_one_k_point": "A carrier spread over the cell.", "HSE06_in_512_sites_at_one_k_point": {"level_above_valence_band_eV": 1.0, "distance_u½Å": 0.42, "relaxation_energies_eV": [0.02, 0.01], "barriers_eV": {"electron": 0.42, "hole": "over 2.5"}, "cross_sections_at_300_K_cm²": {"electron": 8.4e-16, "hole": "under 1e-24"}}}, "host_crystal": {"primitive_cell_Å": ["0.0000 2.7221 -2.7221", "-2.7221 -2.7221 0.0000", "0.0000 2.7221 2.7221"], "supercell_matrix": [[-3, -6, -3], [-3, 0, 3], [-3, 0, -3]], "nearest_image_Å": 16.3, "means_over_directions_in_HSE06": {"optical_permittivity": 11.22, "static_permittivity": 11.2}, "masses_of_one_band_and_valley_in_HSE06": {"electron": {"density_of_states": 0.32, "harmonic_mean": 0.26}, "hole": {"density_of_states": 0.57, "harmonic_mean": 0.22}}}, "run_times": ["HSE06 relaxation and search for lower electronic states in our DFT code, 3 runs (216 atoms): 27 to 37 s each on one H200.", "HSE06 in our DFT code: both charges' relaxations, the points of both curves, and the searches for lower electronic states, 3 runs (64 to 512 atoms): 55 to 478 s each on one H200.", "HSE06 relaxation of the perfect supercell, and band edges in the primitive cell, in our DFT code, 3 runs (64 to 512 atoms): 11 to 23 s each on one H200.", "HSE06 electron–phonon couplings with the band edges in our DFT code, 2 runs (216 to 512 atoms): 211 to 769 s each on one H200.", "DD-r²SCAN in our DFT code: both charges' relaxations, the points of both curves, and the searches for lower electronic states (216 atoms): 330 s on one H200.", "DD-r²SCAN relaxation of the perfect supercell, and band edges in the primitive cell, in our DFT code (216 atoms): 19 s on one H200.", "HISS in our DFT code: both charges' relaxations, the points of both curves, and the searches for lower electronic states (216 atoms): 303 s on one H200.", "HISS relaxation of the perfect supercell, and band edges in the primitive cell, in our DFT code (216 atoms): 29 s on one H100.", "r²SCAN in our DFT code: both charges' relaxations, the points of both curves, and the searches for lower electronic states (216 atoms): 941 s on 32 vCPUs (AMD EPYC).", "r²SCAN relaxation of the perfect supercell, and band edges in the primitive cell, in our DFT code (216 atoms): 36 s on 32 vCPUs (AMD EPYC)."]}